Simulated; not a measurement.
{"title": "Al in place of Ga, by its depth in GaSb(110)", "sort": "surface segregation", "process": "epitaxy on GaSb from the vapour, or its doping, pretreatment or contamination", "equation": "Al (deep) + Ga (shallow) → Al (shallow) + Ga (deep)", "surface": "GaSb(110): unreconstructed, and the face of cleavage rather than the usual one of growth. It is clean.", "series": [{"series": "surface segregation, as the crystal changes (dopant: Al; its sublattice: cation sites; face: (110); cover: none)", "what_changes": "the crystal", "here": "GaSb"}, {"series": "surface segregation, as the dopant changes (its sublattice: cation sites; crystal: GaSb; face: (110); cover: none)", "what_changes": "the dopant", "here": "Al"}], "method": {"slab": "The slab has 9 atomic layers, and was built at the bulk's r²SCAN+rVV10 lattice constants. Its lowest layer is held, as is the underside's ending of H. The top's reconstruction and cover were chosen, and weren't tested against others. The dopant was relaxed from the lattice's sites. No other form, such as an interstitial, was searched for. For this record DFT relaxed all but the 24 held atoms of the slab's 120 (AlGa₅₃Sb₅₄H₁₂), in a periodic cell of 12.95 by 12.21 Å at 90° (1.58 nm²) that is 32.5 Å high.", "dft": "Plane-wave PAW DFT in our DFT code, with a cutoff of 510 eV (around which the plane waves fade out), a 2×2 mesh of k-points shifted from Γ by 0.5 and 0.5 of a step, Gaussian smearing of 0.02 eV and a dipole correction. Structures were converged on r²SCAN+rVV10's own forces, to 0.03 eV/Å unless a doubt says otherwise, by our optimiser, in which a learned potential only chooses the next point. Each energy is then a single point with a search for lower electronic states, magnetic ones included. The values in HSE06-D3(BJ), rev-vdW-DF2 and RPBE are such single points on r²SCAN+rVV10's structures, and not those methods' own minima or saddles. RPBE has no dispersion term, so can put a state that dispersion binds, as it does a large adsorbed molecule, far too high.", "search": "Each slab was relaxed by DFT from the built lattice, with no search for rebuilt forms, so a lower form may exist."}, "known_errors": ["This sort of step missed our check against measurements. Against 6 measured segregation enthalpies on Si(001) and Ge(001), r²SCAN+rVV10 was off by 0.29 eV on average (53% of their mean size), and too low in 4. On the same structures the error was 0.30 eV (53%) in HSE06-D3(BJ), 0.26 eV (47%) in rev-vdW-DF2, 0.28 eV (51%) in RPBE. Of 9 differences over 0.3 eV between those cases, r²SCAN+rVV10 had the right sign in 8, and was off by 0.39 eV (72%) on average. The references are all one laboratory's, from growth that may not have reached equilibrium, and no compound was checked.", "On our structures, mostly of non-metals, VASP's single points repeated 133 of r²SCAN+rVV10's barriers to 0.008 eV on average (1% of their mean size), and 159 reaction energies to 0.012 eV (1%). A finer k-mesh moved such values by under 0.01 eV on average (under 1%), and by 0.17 eV at most.", "Segregation energies can depend more on the k-mesh than that average, where the dopant gives a carrier. A dopant can also give its carrier to the surface's own states, and its energy then needn't have levelled off by the deep reference's layer.", "Energies are electronic ones, extrapolated to no smearing, with no zero-point, thermal or entropy terms and no spin–orbit coupling. They hold for this slab and coverage, and the slab's size wasn't varied for this case."], "values": [{"quantity": "segregation energy to the top atomic layer", "definition": "The neutral slab's energy with the Al atom there, less that with it in the sixth atomic layer, so it's negative where the shallower site is favoured. There is one Al atom to 158 Å² of the face, so neither state is the dilute bulk's.", "eV": {"r²SCAN+rVV10": 0.15, "HSE06-D3(BJ)": 0.17, "rev-vdW-DF2": 0.17, "RPBE": 0.2}, "agreement": "The slab's 3 methods with dispersion agree on the sign, and span 0.02 eV, or 13% of r²SCAN+rVV10's value. RPBE, without dispersion, has the same sign as r²SCAN+rVV10."}, {"quantity": "segregation energy to the second atomic layer", "definition": "As for the value before, at this site.", "eV": {"r²SCAN+rVV10": -0.03, "HSE06-D3(BJ)": -0.04, "rev-vdW-DF2": -0.01, "RPBE": -0.03}, "agreement": "The slab's 3 methods with dispersion agree on the sign, and span 0.03 eV."}, {"quantity": "segregation energy to the third atomic layer", "definition": "As for the value before, at this site.", "eV": {"r²SCAN+rVV10": 0.01, "HSE06-D3(BJ)": 0.0, "rev-vdW-DF2": 0.01, "RPBE": 0.0}, "agreement": "The slab's 3 methods with dispersion span 0.01 eV."}, {"quantity": "segregation energy to the fourth atomic layer", "definition": "As for the value before, at this site.", "eV": {"r²SCAN+rVV10": 0.0, "HSE06-D3(BJ)": 0.0, "rev-vdW-DF2": 0.0, "RPBE": 0.0}, "agreement": "The slab's 3 methods with dispersion span 0.00 eV."}], "states": {"about": "All of these are r²SCAN+rVV10's, unless a key names another method. An atom's number is its place in the cell, and a bonded neighbour is any atom within about 1.3 times the sum of the covalent radii, which at a saddle can be a mere contact. A slab's gap and edges are those of the whole thin slab at its k-points, surface states and underside included, so they aren't the material's own. Those points omit Γ, so they can overstate even the slab's gap, and serve only to compare states. The dipole is the whole cell's, and is positive where its positive end is on top.", "each": [{"state": "Al in the top atomic layer", "formula": "AlGa₅₃Sb₅₄H₁₂", "forms_relaxed_by_dft": 1, "bonded_neighbours_Å": {"Al8": "Sb20 2.63, Sb5 2.64, Sb4 2.64"}, "bader_charges_e": {"Al8": 1.63}, "gap_eV": {"r²SCAN+rVV10": 1.15, "HSE06-D3(BJ)": 1.48}, "band_edges_from_the_vacuum_eV": {"r²SCAN+rVV10": {"highest_filled": -4.91, "lowest_empty": -3.76}, "HSE06-D3(BJ)": {"highest_filled": -5.04, "lowest_empty": -3.56}}, "dipole_e_Å": 0.01, "positions_Å": "Sb4 2.14 4.27 24.94; Sb5 6.49 4.26 24.94; Al8 4.32 5.55 24.17; Sb20 4.32 7.57 22.47"}, {"state": "Al in the second atomic layer", "formula": "AlGa₅₃Sb₅₄H₁₂", "forms_relaxed_by_dft": 1, "bonded_neighbours_Å": {"Al16": "Sb14 2.67, Sb13 2.67, Sb4 2.68, Sb28 2.69"}, "bader_charges_e": {"Al16": 1.78}, "gap_eV": {"r²SCAN+rVV10": 1.13, "HSE06-D3(BJ)": 1.46}, "band_edges_from_the_vacuum_eV": {"r²SCAN+rVV10": {"highest_filled": -4.91, "lowest_empty": -3.78}, "HSE06-D3(BJ)": {"highest_filled": -5.04, "lowest_empty": -3.58}}, "dipole_e_Å": 0.01, "positions_Å": "Sb4 2.16 4.31 24.96; Sb13 -0.01 1.45 22.47; Sb14 4.32 1.45 22.47; Al16 2.16 3.01 22.61; Sb28 2.16 4.48 20.36"}, {"state": "Al in the third atomic layer", "formula": "AlGa₅₃Sb₅₄H₁₂", "forms_relaxed_by_dft": 1, "bonded_neighbours_Å": {"Al32": "Sb44 2.65, Sb29 2.66, Sb28 2.66, Sb20 2.67"}, "bader_charges_e": {"Al32": 1.82}, "gap_eV": {"r²SCAN+rVV10": 1.15, "HSE06-D3(BJ)": 1.48}, "band_edges_from_the_vacuum_eV": {"r²SCAN+rVV10": {"highest_filled": -4.91, "lowest_empty": -3.76}, "HSE06-D3(BJ)": {"highest_filled": -5.04, "lowest_empty": -3.56}}, "dipole_e_Å": 0.01, "positions_Å": "Sb20 4.32 7.57 22.49; Sb28 2.15 4.47 20.37; Sb29 6.48 4.47 20.37; Al32 4.32 6.02 20.32; Sb44 4.32 7.55 18.16"}, {"state": "Al in the fourth atomic layer", "formula": "AlGa₅₃Sb₅₄H₁₂", "forms_relaxed_by_dft": 1, "bonded_neighbours_Å": {"Al40": "Sb37 2.66, Sb38 2.66, Sb28 2.66, Sb52 2.66"}, "bader_charges_e": {"Al40": 1.83}, "gap_eV": {"r²SCAN+rVV10": 1.15, "HSE06-D3(BJ)": 1.49}, "band_edges_from_the_vacuum_eV": {"r²SCAN+rVV10": {"highest_filled": -4.91, "lowest_empty": -3.76}, "HSE06-D3(BJ)": {"highest_filled": -5.04, "lowest_empty": -3.55}}, "dipole_e_Å": 0.01, "positions_Å": "Sb28 2.16 4.48 20.38; Sb37 -0.01 1.43 18.17; Sb38 4.33 1.43 18.17; Al40 2.16 2.96 18.19; Sb52 2.16 4.49 16.01"}, {"state": "Al in the sixth atomic layer", "formula": "AlGa₅₃Sb₅₄H₁₂", "forms_relaxed_by_dft": 1, "bonded_neighbours_Å": {"Al64": "Sb61 2.66, Sb62 2.66, Sb52 2.66, Sb76 2.66"}, "bader_charges_e": {"Al64": 1.83}, "gap_eV": {"r²SCAN+rVV10": 1.15, "HSE06-D3(BJ)": 1.49}, "band_edges_from_the_vacuum_eV": {"r²SCAN+rVV10": {"highest_filled": -4.91, "lowest_empty": -3.76}, "HSE06-D3(BJ)": {"highest_filled": -5.04, "lowest_empty": -3.55}}, "dipole_e_Å": 0.01, "positions_Å": "Sb52 2.16 4.49 16.03; Sb61 -0.01 1.43 13.87; Sb62 4.33 1.43 13.87; Al64 2.16 2.96 13.85; Sb76 2.16 4.49 11.67"}]}, "run_times": ["r²SCAN+rVV10 relaxation in our DFT code, with the learned potential PET-MAD choosing the steps, 5 runs (120 atoms): 203 to 773 s each on 16 vCPUs (AMD EPYC, Intel Xeon).", "r²SCAN+rVV10 single point in our DFT code, with a search for lower electronic states, 5 runs (120 atoms): 331 to 831 s each on 16 vCPUs (AMD EPYC, Intel Xeon).", "rev-vdW-DF2 single point in our DFT code, with a search for lower electronic states, 5 runs (120 atoms): 300 to 910 s each on 16 vCPUs (AMD EPYC, AMD EPYC 9755, Intel Xeon).", "RPBE single point in our DFT code, with a search for lower electronic states, 5 runs (120 atoms): 162 to 553 s each on 16 vCPUs (AMD EPYC, AMD EPYC 9755, Intel Xeon).", "HSE06-D3(BJ) single point in our DFT code, with a search for lower electronic states, 4 runs (120 atoms): 987 to 2,240 s each on 32 vCPUs (AMD EPYC, AMD EPYC 9755, Intel Xeon).", "HSE06-D3(BJ) single point in our DFT code, with a search for lower electronic states (120 atoms): 41 s on one H100."]}